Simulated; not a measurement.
{"formula": "DyNiB4", "space_group": "I4/mmm", "property": "Bader charges", "method": {"name": "r²SCAN, with Bader's analysis of the density", "program": "our DFT code", "known_error": "In our tests on ten compounds of lanthanides with 4f in the core, our DFT code's charge on the lanthanide was 0.03 to 0.08 e higher than VASP's, and no other element's differed by more."}, "notes": ["Sites are numbered by element in the order of the structure's list, and are given only where an element's atoms differ by 0.05 e or more.", "A Bader charge is not an oxidation state: in a salt it's usually smaller, and in an alloy it also counts how the atoms share the space.", "Our own script averages the atoms' charges, and gives any maximum of the density on a bond between two like atoms of a non-metal or metalloid to those atoms.", "Electrons between the atoms, as in an electride, count as an atom's unless the density has a maximum there.", "The remaining notes are on the crystal's structure and ground state.", "Dy is calculated as trivalent, with its 4f electrons held in the core, so their moment and levels are left out. Its PAW file is pslibrary's, regenerated with an added f projector that was set by agreement with VASP."], "values": {"mean_charges_e": {"Dy": 1.78, "Ni": -0.1, "B": -0.42}, "charges_of_unlike_sites_e": {"B1": -0.36, "B2": -0.48}, "mean_basin_volumes_Å3": {"Dy": 14.1, "Ni": 11.2, "B": 8.6}}, "structure": {"cell": {"a": 7.5, "c": 8.493}, "sites": [["Dy", "4d", 0, 0.5, 0.25], ["Dy", "4e", 0, 0, 0.296], ["Ni", "8i", 0.2275, 0, 0], ["B", "16l", 0.2237, 0.3882, 0], ["B", "16m", 0.2329, 0.2329, 0.1525]], "relaxed_in": "r²SCAN", "starting_structure": "a calculated one from the Materials Project"}, "ground_state": {"method": "r²SCAN", "program": "our DFT code", "energy_above_hull_meV_per_atom": 0, "magnetic_order_without_4f_moments": "none"}, "run_times": {"this_property": ["Our DFT code, r²SCAN single point with Bader charges (24 atoms, 384 k-points): 17 s on 16 vCPUs (AMD EPYC)."]}}